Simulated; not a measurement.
{"formula": "CaBiO3", "space_group": "R3", "property": "effective masses", "method": {"name": "r²SCAN without spin–orbit coupling or phonons, as the bare bands' conductivity masses, averaged over each edge's carriers at 300 K", "program": "The DFT code and BoltzTraP2 26.3.1"}, "notes": ["A carrier's mass is the harmonic mean over directions.", "The distance to the next band is the least at one k-point, among the states within 0.1 eV of the edge.", "Coordinates of k are in the reciprocal axes of the conventional cell.", "The remaining notes are on the crystal's structure and ground state.", "The gap in r²SCAN is typically 20 to 30% too narrow, by our tests."], "caution": "Some of these results are doubtful; see the notes after them.", "structure": {"cell": {"a": 5.853, "c": 15.031}, "sites": [["Ca", "3a", 0, 0, 0], ["Ca", "3a", 0, 0, 0.2766], ["Bi", "3a", 0, 0, 0.4905], ["Bi", "3a", 0, 0, 0.78], ["O", "9b", 0.0572, 0.7138, 0.5566], ["O", "9b", 0.0695, 0.3779, 0.0656]], "relaxed_in": "r²SCAN", "starting_structure": "a calculated one from the Open Quantum Materials Database"}, "values": {"electron_mass_mₑ": 5.0, "electron_masses_by_direction_mₑ": {"in the ab plane": 5.7, "along c": 3.9}, "electron_density_of_states_mass_mₑ": 6.8, "effective_density_of_conduction_states_at_300_K_per_cm3": 4.4e+20, "conduction_bottom_at": "Γ", "distance_to_the_next_conduction_band_eV": 1.79, "hole_mass_mₑ": 6.6, "hole_masses_by_direction_mₑ": {"in the ab plane": 10, "along c": 3.9}, "hole_density_of_states_mass_mₑ": 8.5, "effective_density_of_valence_states_at_300_K_per_cm3": 6.2e+20, "valence_top_at": "zone-boundary point k = (0, 0, 1.5)", "distance_to_the_next_valence_band_eV": 1.15}, "ground_state": {"method": "r²SCAN", "program": "dft", "energy_above_hull_meV_per_atom": 12, "magnetic_order": "none"}, "notes_on_the_results": {"notes": ["The remaining notes are on the crystal's structure and ground state.", "Another structure of this formula, one from OQMD in space group R3 too but with its atoms arranged differently, lies 12 meV per atom below the crystal."], "on_the_method": {"known_error": "We have no test on bands as narrow as its electrons' and holes', whose masses depend strongly on the functional, and whose real carriers often hop as small polarons."}}, "run_times": {"this_property": ["r²SCAN single point with band energies (10 atoms, 4×4×4 k-mesh, bands at 60 k-points): 11 s on 4 vCPUs (AMD EPYC).", "r²SCAN single point with band energies, 3 runs (10 atoms, 4×4×4 k-mesh): from 12 s (bands at 294 k-points) to 17 s (bands at 320 k-points) on 16 vCPUs (AMD EPYC), summing to 44 s.", "BoltzTraP2, band interpolation and Boltzmann transport (10 atoms, 2 bands, 314 irreducible k-points): 4 s on 4 vCPUs (Intel Xeon).", "Together these used 13 vCPU-minutes."]}}